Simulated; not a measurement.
{"formula": "Sr3Pd3Al", "space_group": "C2/m", "property": "plasma frequency and Fermi velocity", "method": {"name": "r²SCAN", "program": "The DFT code and BoltzTraP2 26.3.1", "known_error": "In our tests on 28 metals, its plasma frequencies missed the measured ones by 13% in the median and were mostly too high, most of all in the magnets Fe and FeSn, at 1.7 and 2.6 times the measured."}, "notes": ["BoltzTraP2 interpolated the bands from 3322 irreducible k-points. The sums over the Fermi surface are at 300 K, without spin–orbit coupling. The plasma frequency is Drude's, unscreened. All electrons are taken to have one mean free path λ, which isn't calculated. Correlations that make electrons heavier are left out."], "values": {"plasma_frequency_eV": 2.63, "rms_fermi_velocity_1e5_m_per_s": 3.73, "resistivity_times_mean_free_path_1e-16_ohm_m2": 30.4, "lowest_plasma_frequency_eV": 2.14, "highest_plasma_frequency_eV": 2.91, "resistivity_times_mean_free_path_along_best_axis_1e-16_ohm_m2": 27.6, "resistivity_times_mean_free_path_along_worst_axis_1e-16_ohm_m2": 37.5}, "structure": {"cell": {"a": 11.706, "b": 4.388, "c": 15.114, "beta": 111.63}, "sites": [["Sr", "4i", 0.0166, 0, 0.3785], ["Sr", "4i", 0.1004, 0, 0.9237], ["Sr", "4i", 0.2417, 0, 0.23], ["Pd", "4i", 0.36, 0, 0.4594], ["Pd", "4i", 0.3926, 0, 0.9206], ["Pd", "4i", 0.4315, 0, 0.7497], ["Al", "4i", 0.2601, 0, 0.5842]], "relaxed_in": "r²SCAN", "starting_structure": "a calculated one from the Alexandria database"}, "ground_state": {"method": "r²SCAN", "program": "dft", "energy_above_hull_meV_per_atom": 28, "magnetic_order": "none"}, "notes_on_the_results": {"notes": ["The plasma frequency is 2.91 eV along b, 2.77 at 3° from the normal to the ab plane and 2.14 at 3° from a, with a root mean square of 2.63. On their own k-mesh, these sums have 0.49 states per eV and atom at the Fermi level.", "The resistivity times λ is 27.6 × 10⁻¹⁶ Ω m² normal to the ab plane, 28.0 along b and 37.5 along a, with a harmonic mean of 30.4."]}, "run_times": {"this_property": ["r²SCAN single point with band energies, 13 runs (14 atoms, 144 k-points): from 18 s (bands at 64 k-points) to 79 s (bands at 320 k-points) on 16 vCPUs (AMD EPYC), summing to 11 min.", "BoltzTraP2, band interpolation and Boltzmann transport, 4 runs (14 atoms): from 3 s (6 bands, 64 irreducible k-points) to 7 s (7 bands, 1,178 irreducible k-points) on 4 vCPUs (AMD EPYC), summing to 18 s.", "BoltzTraP2, band interpolation and Boltzmann transport (14 atoms, 7 bands, 3,322 irreducible k-points): 33 s on 32 vCPUs (AMD EPYC).", "Together these used 3.2 vCPU-hours."]}}